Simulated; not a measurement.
{"series": "Ta(Cp)* + H* → Ta* + CpH* (CpH is cyclopentadiene, C5H6) (Cp is cyclopentadienyl, C5H5), on the clean faces of conductors", "what_changes": "the face", "about": "These values are gathered from the members' own records, and the series may have further members that aren't given here. A pair of members is compared in the methods that have both. The methods disagree on it if two put it in opposite orders, each by more than any stated margin, and it's otherwise too close to tell if one is within that margin. Signs are counted likewise. A percentage is null where the mean size is within the margin. Agreement between methods doesn't show that they're right.", "quantities": [{"quantity": "the reaction's energy, in eV", "methods_and_checks": ["Plane-wave PAW DFT. rev-vdW-DF2 made the structures and vibrations, from starts that learned potentials proposed, and r²SCAN+rVV10, optB88-vdW and RPBE are single points on those structures. optB88-vdW is close kin to rev-vdW-DF2, so their agreement shows little, and RPBE has no dispersion, so it binds large fragments too weakly. A star marks what is adsorbed. Each fragment is alone in its cell on a clean face, where a film that grows is crowded and rough. Energies are electronic, with no zero-point energy unless they say so. Against 9 binding energies of H, O and small molecules on Ru, Rh and Ir, derived from measurements, the mean absolute error was 0.33 eV (29% of the mean size) in rev-vdW-DF2, 0.49 (43%) in r²SCAN+rVV10, 0.33 (29%) in optB88-vdW and 0.29 (25%) in RPBE. In rev-vdW-DF2, all of them were too strong. RPBE's error is mostly that of NH₃ and two alkanes, which it binds too weakly or not at all. In rev-vdW-DF2, 7 differences between them of over 0.2 eV (0.61 on average) were 25% off, and 100% had the right sign. So rev-vdW-DF2 missed our pass mark (0.2 eV and 25%, with differences under 50% off and 85% right in sign). Trends between faces are barely tested. No measured case had a halogen, a precursor or a large ligand, or was on Mo or a compound. In all 26 whole reactions that were checked against tabulated enthalpies (of metal halides, carbonyls and RuO₄), all four methods put the way from the gaseous precursor to the film too far uphill, by a mean 1.6 to 1.9 eV a molecule (47% to 57% of the mean size). Their spread doesn't show this error, and how it's shared among the steps is unknown."], "members": [{"member": "Al₃Ta(110)", "rev-vdW-DF2": 2.21, "r²SCAN+rVV10": 2.63, "optB88-vdW": 2.14, "RPBE": 2.31}, {"member": "TaSi₂(10-12)", "rev-vdW-DF2": 2.39, "r²SCAN+rVV10": 2.54, "optB88-vdW": 2.37, "RPBE": 2.59}, {"member": "ε-TaN(10-11)", "rev-vdW-DF2": 1.95, "r²SCAN+rVV10": 2.02, "optB88-vdW": 1.96, "RPBE": 2.41}]}, {"quantity": "the barrier, as the rise from the reactants to the highest of them, the top and the products, in eV"}]}